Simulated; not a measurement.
{"formula": "K2Co2PdSe4", "space_group": "Fmmm", "property": "relaxed structure and formation energy", "method": {"name": "r²SCAN", "program": "dft", "known_error": "On compounds other than oxides and halides in our tests, it missed measured formation enthalpies by 0.06 eV per atom and volumes by 1.6% on average. Its competing phases and elements may have used any of our builds. Put on one zero, their energies agreed within 0.13 meV per atom in nine of ten, but about one magnetic run in fifty ended in another state."}, "notes": ["A learned potential took the relaxation's first steps, and DFT finished it. No distortion of lower symmetry was looked for, except any that an order of spins or orbitals brings, so the crystal may be unstable against one.", "The hull is built from a list of measured and predicted phases of these elements, in the same method. Most of those were relaxed by a learned potential and then loosely by DFT, which in a few left the potential's cell as it was.", "In our tests the cohesive energies of 22 transition metals missed by 0.4 eV per atom on average, and a compound carries its elements' errors in proportion.", "Our list of phases has no other structure of this formula, so none was compared.", "r²SCAN's large moments can open a gap in a chalcogenide or pnictide of Fe, Co or Ni that is really a metal, as FeSe is, though a real gap may also be over twice as wide.", "r²SCAN can choose the wrong magnetic order, or give one to a crystal that really has none."], "caution": "Some of these results are doubtful; see the notes after them.", "values": {"formation_energy_eV_per_atom": -0.685, "energy_above_hull_meV_per_atom": 66, "cohesive_energy_eV_per_atom": 3.5, "band_gap_eV": 0.59, "gap_is_direct": false, "least_direct_gap_eV": 0.68, "density_g_per_cm3": 4.69, "volume_Å3_per_atom": 24.31, "magnetic_order": "antiferromagnetic", "kind_of_order_is_decided_in_this_method": true, "net_moment_μB_per_formula_unit": 0.0, "dimensions_of_bonding": 3, "is_polar": false, "nearest_neighbours_Å": {"Co–Se": 2.36, "Pd–Se": 2.46, "K–Se": 3.49}, "neighbours": {"K": "8 Se (2 at 3.49, 4 at 3.59 and 2 at 3.60 Å)", "Co": "4 Se at 2.36 Å, 2 Co at 3.04 Å and 2 Pd at 3.06 Å [CoSe₄ square, angles 86 to 94°]", "Pd": "4 Se at 2.46 Å and 4 Co at 3.06 Å [PdSe₄ square, angles 82 to 98°]", "Se": "2 Co at 2.36 Å, 1 Pd at 2.46 Å and 4 K (1 at 3.49, 2 at 3.59 and 1 at 3.60 Å)"}, "shortest_distances_of_other_pairs_Å": {"K–Pd": 3.68, "K–Co": 3.7}, "lowest_mixture_of_other_formulas": [{"formula": "K2Co3Se4", "space_group": "Ibam", "share_of_atoms": 0.667, "formation_energy_eV_per_atom": -0.721, "structure_is_from": "our own calculations"}, {"formula": "K2Pd3Se4", "space_group": "Fddd", "share_of_atoms": 0.333, "formation_energy_eV_per_atom": -0.81, "structure_is_from": "the Materials Project"}], "energy_above_that_mixture_meV_per_atom": 66}, "structure": {"cell": {"a": 6.084, "b": 10.632, "c": 13.532}, "sites": [["K", "8i", 0, 0, 0.347], ["Co", "8e", 0.25, 0.25, 0], ["Pd", "4a", 0, 0, 0], ["Se", "16m", 0, 0.1747, 0.1195]], "relaxed_in": "r²SCAN", "before_relaxation": {"source": "a calculated one, made by putting other elements into a structure from the Materials Project or the Crystallography Open Database and relaxing it with the learned potential PET-OMat", "space_group": "Fmmm", "cell": {"a": 5.942, "b": 10.807, "c": 14.011}, "sites": [["K", "8i", 0, 0, 0.3524], ["Co", "8e", 0.25, 0.25, 0], ["Pd", "4a", 0, 0, 0], ["Se", "16m", 0, 0.1733, 0.1158]]}}, "notes_on_the_results": {"notes": ["Through its 4 Se, Co shares edges with 2 Co and 2 Pd. Through its 4 Se, Pd shares edges with 4 Co. That count leaves out K.", "The formation energy is relative to bcc K, ferromagnetic fcc Co (lower in r²SCAN than its usual form), fcc Pd (ferromagnetic in r²SCAN, unlike the real metal; the moments lower that metal by about 10 meV per Pd atom) and trigonal Se.", "Against the structure on which the magnetic orders were first compared, the lowest one's relaxation strains the crystal by up to 2.6%.", "The band gap is indirect, from Γ to a point near k = (0.41, 0.37, 1). The least direct gap lies at a point near k = (0.4, 0.44, 1). Here k is in the reciprocal axes of the conventional cell."]}, "run_times": {"relaxation_and_ground_state": ["The learned potential PET-OMat, first guess at the structure, which DFT may not use (9 atoms): 9 s on 4 vCPUs (AMD EPYC).", "r²SCAN single point, 14 runs: from 7 s (9 atoms, 96 k-points, light settings) to 47 s (9 atoms, 256 k-points, spin-polarised) on 4 vCPUs, summing to 6.6 min.", "r²SCAN single point, 9 runs (spin-polarised): from 12 s (9 atoms, 240 k-points, light settings) to 4.2 min (18 atoms, 96 k-points, light settings) on 16 vCPUs, summing to 8.4 min.", "r²SCAN relaxation, 3 runs (9 atoms, spin-polarised): from 21 s (192 k-points, 7 steps) to 25 s (5×5×5 k-mesh, 7 steps) on 16 vCPUs (Intel Xeon), summing to 69 s.", "r²SCAN single point with band energies, 3 runs (9 atoms, 192 k-points, spin-polarised): from 16 s (bands at 52 k-points) to 23 s (bands at 183 k-points) on 16 vCPUs, summing to 61 s.", "Together these used 3.3 vCPU-hours."]}}